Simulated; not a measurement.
{"formula": "Zr4C3P", "space_group": "P6_3/mmc", "property": "orbital make-up of the electronic states", "method": {"name": "r²SCAN, with Löwdin's projections of the states", "program": "our DFT code", "known_error": "In our tests on 61 crystals, our DFT code and VASP agreed within 0.05 eV on a centre and 1 point on a share nine times in ten, but another choice of orbitals often changes a share by 10 to 60% of itself, and typically moves a centre by 0.1 eV, or by 0.3 for an early metal's d and 0.7 for a metal's p."}, "notes": ["Our DFT code projects the states on free atoms' orbitals, made orthogonal by Löwdin's method, and our own script averages over energy, so counts and shares are approximate.", "A shell's centre is the mean energy of the middle 80% of its filled states, over all its element's atoms, and its marks are the means around their 10% and 90% points. Its count includes its share of the bonds, so a formally empty shell has one too.", "Energies are from the Fermi level, and states are counted down to −17 eV. A shell may have gaps between its marks, so its centre is a mean and needn't be a level. Weight in a distant band can pull a mark far out, and the centre too.", "Densities of states are of both spins, and are converged to about 5%, except beside narrow peaks and in dips. Those at the Fermi level are averaged over about 0.1 eV, so beside a steep edge they take in its tail.", "The rest of the states lies in shells that aren't named, such as most elements' outer s, or in no orbital, as between the atoms. Most metals' empty p shells aren't projected on, so their neighbours' counts and shares take in part of that weight."], "structure": {"cell": {"a": 3.405, "c": 22.988}, "sites": [["Zr", "4e", 0, 0, 0.1714], ["Zr", "4f", "1/3", "2/3", 0.057], ["C", "2a", 0, 0, 0], ["C", "4f", "1/3", "2/3", 0.6192], ["P", "2c", "1/3", "2/3", 0.25]], "relaxed_in": "r²SCAN", "starting_structure": "a calculated one from the Open Quantum Materials Database"}, "values": {"filled_shells": {"Zr 4d": {"electrons_per_atom": 2.8, "centre_eV": null, "lower_mark_eV": null, "upper_mark_eV": -1.3}, "C 2p": {"electrons_per_atom": 3.3, "centre_eV": -2.92, "lower_mark_eV": -4.4, "upper_mark_eV": -1.7}, "P 3p": {"electrons_per_atom": 3.8, "centre_eV": -3.14, "lower_mark_eV": -5.0, "upper_mark_eV": -1.0}}, "states_at_the_fermi_level_per_eV_per_atom": 0.18, "mean_states_per_eV_per_atom_in_ranges_from_the_fermi_level": {"−1.5 to 0 eV": 0.19, "−0.3 to 0 eV": 0.18, "0 to 0.3 eV": 0.21, "0 to 1.5 eV": 0.28}, "shares_at_the_fermi_level_percent": {"Zr 4d": 70, "C 2p": 15, "P 3p": 11, "the rest": 4}, "states_at_the_fermi_level_per_eV_per_atom_of_its_element": {"Zr 4d": 0.26, "C 2p": 0.076, "P 3p": 0.16}}, "ground_state": {"method": "r²SCAN", "program": "our DFT code", "energy_above_hull_meV_per_atom": 6, "magnetic_order": "none"}, "notes_on_the_results": {"notes": ["Part of Zr 4d lies far down, among the s bands, which pull its lower mark down to −9.1 eV, and can pull its centre too, which comes out at −3.40 eV, so neither is given as a value.", "Within 1.5 eV of the Fermi level the density of states, per eV and atom and averaged over about 0.1 eV, is highest (0.63) at +0.90 eV. It stays above half of that from +0.68 to +1.08 eV. Within 1.5 eV of the Fermi level it is lowest (0.14) at +0.45 eV."]}, "run_times": {"this_property": ["Our DFT code, r²SCAN single point with density of states (16 atoms, 432 k-points, 1,452-point k-mesh for the density of states): 22 s on 16 vCPUs (Intel Xeon)."]}}